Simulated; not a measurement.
{"formula": "NaSr3NbO6", "space_group": "R-3c", "property": "dielectric response", "method": {"name": "r²SCAN perturbation theory, at 0 K", "program": "dft", "known_error": "In our tests against measurements, in r²SCAN, electronic permittivities under 5, in transition metals' compounds, were typically 10% off (4 crystals), and static ones under 20 were 4% off (85, mostly measured at room temperature)."}, "notes": ["The indices and the reflectance, at normal incidence, hold well below the gap and above the vibrations, and the polarisability is by Clausius and Mossotti's relation. A single permittivity is a mean over directions, and the single index and the reflectance follow from the mean electronic permittivity. The principal indices are listed lowest first, and the birefringence is their spread.", "Tensors have x along a and y in the plane of a and b, and a Born tensor is that of the atom at its site's listed position, with a row for each direction of the field.", "The listed frequencies are harmonic, at Γ and transverse, with each degenerate set given once. Stability away from Γ wasn't calculated.", "The remaining notes are on the crystal's structure and ground state.", "In a wide-gap oxide of Ti, V, Nb, Ta, Mo or W, the gap in r²SCAN is typically 0 to 15% below the measured edge of absorption, by our tests."], "structure": {"cell": {"a": 9.781, "c": 11.579}, "sites": [["Na", "6a", 0, 0, 0.25], ["Sr", "18e", 0.3522, 0, 0.25], ["Nb", "6b", 0, 0, 0], ["O", "36f", 0.0256, 0.1792, 0.4004]], "relaxed_in": "r²SCAN", "starting_structure": "a calculated one from the Materials Project"}, "values": {"static_permittivity": 18.0, "electronic_permittivity": 3.77, "ionic_permittivity": 14.2, "refractive_index": 1.94, "principal_refractive_indices": [1.913, 1.957, 1.957], "birefringence": 0.044, "reflectance_below_the_gap": 0.103, "electronic_polarisability_Å3_per_formula_unit": 18.3, "static_permittivity_tensor": [[20.5, 0, 0], [0, 20.5, 0], [0, 0, 13.0]], "electronic_permittivity_tensor": [[3.83, 0, 0], [0, 3.83, 0], [0, 0, 3.66]], "born_charges_e": [{"site": "Na", "mean": 0.97, "tensor": [[0.79, 0, 0], [0, 0.79, 0], [0, 0, 1.33]]}, {"site": "Sr", "mean": 2.51, "tensor": [[2.46, 0, 0], [0, 2.74, 0.43], [0, 0.39, 2.35]]}, {"site": "Nb", "mean": 6.22, "tensor": [[6.4, 0.08, 0], [-0.08, 6.4, 0], [0, 0, 5.85]]}, {"site": "O", "mean": -2.46, "tensor": [[-2.08, 0.52, -0.42], [0.42, -2.92, 0.94], [-0.4, 0.95, -2.37]]}], "infrared_active_frequencies_cm-1": [97, 98, 124, 164, 172, 182, 203, 213, 260, 293, 303, 328, 360, 380, 451, 455, 520], "permittivity_that_each_adds": [0.42, 0.0, 0.3, 0.49, 3.2, 3.35, 0.45, 0.14, 0.11, 0.14, 1.73, 2.13, 0.15, 0.33, 0.61, 0.14, 0.51], "other_optical_frequencies_cm-1": [112, 119, 124, 125, 139, 156, 173, 187, 196, 197, 214, 221, 232, 269, 309, 384, 389, 406, 408, 426, 512, 516, 560, 700, 703], "highest_polar_longitudinal_frequency_cm-1": 653}, "ground_state": {"method": "r²SCAN", "program": "dft", "energy_above_hull_meV_per_atom": 0, "magnetic_order": "none"}, "notes_on_the_results": {"notes": ["Of the 14.2 that the ions add to the mean permittivity, 3.35 comes from the vibration at 182 cm⁻¹ (kinetic energy 39% O, 36% Nb and 21% Sr), 3.20 from that at 172 cm⁻¹ (43% Na, 28% O and 20% Sr) and 2.13 from that at 328 cm⁻¹ (53% Nb and 35% O). The lowest vibration that adds 0.1 or more is at 97 cm⁻¹ (86% Sr), and adds 0.42. The polar vibrations' mean frequency, weighted by what each adds and taken over inverse squares, is 199 cm⁻¹.", "The lowest optical vibration's kinetic energy is 86% Sr, and the highest one's 100% O.", "The structure's symmetry forbids piezoelectricity."]}, "run_times": {"this_property": ["r²SCAN DFPT Γ-point phonons, permittivity and Born charges with their ground state (22 atoms, 32 k-points, further k-points of its own for the field's response): 32 s on 16 vCPUs (AMD EPYC)."]}}